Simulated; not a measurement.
{"formula": "NbCoAs", "space_group": "Pnma", "property": "orbital make-up of the electronic states", "method": {"name": "r²SCAN, with Löwdin's projections of the states", "program": "our DFT code", "known_error": "In our tests on 61 crystals, our DFT code and VASP agreed within 0.05 eV on a centre and 1 point on a share nine times in ten, but another choice of orbitals often changes a share by 10 to 60% of itself, and typically moves a centre by 0.1 eV, or by 0.3 for an early metal's d and 0.7 for a metal's p."}, "notes": ["Our DFT code projects the states on free atoms' orbitals, made orthogonal by Löwdin's method, and our own script averages over energy, so counts and shares are approximate.", "A shell's centre is the mean energy of the middle 80% of its filled states, over all its element's atoms, and its marks are the means around their 10% and 90% points. Its count includes its share of the bonds, so a formally empty shell has one too.", "Energies are from the Fermi level, and states are counted down to −12 eV, or −17 for Nb 4d, As 4s and As 4p. A shell may have gaps between its marks, so its centre is a mean and needn't be a level. Weight in a distant band can pull a mark far out, and the centre too.", "Densities of states are of both spins, and are converged to about 5%, except beside narrow peaks and in dips. Those at the Fermi level are averaged over about 0.1 eV, so beside a steep edge they take in its tail.", "The rest of the states lies in shells that aren't named, such as most elements' outer s, or in no orbital, as between the atoms. Most metals' empty p shells aren't projected on, so their neighbours' counts and shares take in part of that weight.", "The remaining notes are on the crystal's structure and ground state.", "r²SCAN puts the magnetic metals Cr, Fe and Co too low in energy beside many of their compounds, so one that has been made can seem unstable, most of all where that element is among its competing phases.", "r²SCAN can give a metal moments that are too large, or that the real one lacks, and can choose the wrong order."], "structure": {"cell": {"a": 6.302, "b": 3.715, "c": 7.139}, "sites": [["Nb", "4c", 0.02, 0.25, 0.1712], ["Co", "4c", 0.1462, 0.25, 0.5659], ["As", "4c", 0.28, 0.25, 0.8793]], "relaxed_in": "r²SCAN", "starting_structure": "a calculated one from the Materials Project"}, "values": {"filled_shells": {"Nb 4d": {"electrons_per_atom": 4.4, "centre_eV": -3.06, "lower_mark_eV": -7.5, "upper_mark_eV": -0.6}, "Co 3d": {"electrons_per_atom": 7.9, "centre_eV": -2.19, "lower_mark_eV": -4.4, "upper_mark_eV": -0.8}, "As 4s": {"electrons_per_atom": 1.4, "centre_eV": -13.08, "lower_mark_eV": -13.8, "upper_mark_eV": -10.5}, "As 4p": {"electrons_per_atom": 3.6, "centre_eV": -5.48, "lower_mark_eV": -7.2, "upper_mark_eV": -3.2}}, "states_at_the_fermi_level_per_eV_per_atom": 0.4, "mean_states_per_eV_per_atom_in_ranges_from_the_fermi_level": {"−1.5 to 0 eV": 0.84, "−0.3 to 0 eV": 0.48, "0 to 0.3 eV": 0.42, "0 to 1.5 eV": 0.74}, "shares_at_the_fermi_level_percent": {"Nb 4d": 49, "Co 3d": 42, "As 4p": 5, "As 4s": 1, "the rest": 4}, "states_at_the_fermi_level_per_eV_per_atom_of_its_element": {"Nb 4d": 0.58, "Co 3d": 0.5, "As 4s": 0.008, "As 4p": 0.064}}, "ground_state": {"method": "r²SCAN", "program": "our DFT code", "energy_above_hull_meV_per_atom": 32, "magnetic_order": "ferromagnetic"}, "notes_on_the_results": {"notes": ["Within 1.5 eV of the Fermi level the density of states, per eV and atom and averaged over about 0.1 eV, is highest (1.39) at −1.30 eV. Within 1.5 eV of the Fermi level it is lowest (0.39) at +0.05 eV."]}, "run_times": {"this_property": ["Our DFT code, r²SCAN single point with density of states (12 atoms, 300 k-points, 1,782-point k-mesh for the density of states, spin-polarised): 85 s on 16 vCPUs (AMD EPYC)."]}}